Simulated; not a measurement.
{"formula": "Ba4ZnTiTa2O12", "space_group": "I4_1/amd", "property": "Bader charges", "method": {"name": "r²SCAN, with Bader's analysis of the density", "program": "our DFT code", "known_error": "In our tests on over 100 crystals, our DFT code's and VASP's mean charges of an element differed by 0.01 e in the median, and by about 0.3 e at most, in perchlorates, where our DFT code's match a calculation with all the electrons."}, "notes": ["A Bader charge is not an oxidation state: in a salt it's usually smaller, and in an alloy it also counts how the atoms share the space.", "Our own script averages the atoms' charges, and gives any maximum of the density on a bond between two like atoms of a non-metal or metalloid to those atoms.", "The values leave out spin–orbit coupling.", "The remaining notes are on the crystal's structure and ground state.", "The gap in r²SCAN is typically 20 to 30% too narrow, by our tests."], "caution": "The crystal's structure or ground state is in some doubt; see the notes after the results.", "values": {"mean_charges_e": {"Ba": 1.59, "Zn": 1.38, "Ti": 2.35, "Ta": 2.94, "O": -1.33}, "mean_basin_volumes_Å3": {"Ba": 21.0, "Zn": 8.8, "Ti": 7.0, "Ta": 8.9, "O": 12.6}}, "structure": {"origin_choice": 2, "cell": {"a": 8.112, "c": 16.376}, "sites": [["Ba", "16f", 0.2432, 0, 0], ["Zn", "4a", 0, 0.75, 0.125], ["Ti", "4b", 0, 0.25, 0.375], ["Ta", "8e", 0, 0.25, 0.1264], ["O", "8e", 0, 0.25, 0.0091], ["O", "8e", 0, 0.25, 0.2548], ["O", "16h", 0, 0.0021, 0.3783], ["O", "16h", 0, 0.0091, 0.1298]], "relaxed_in": "r²SCAN", "starting_structure": "a calculated one from the Alexandria database"}, "ground_state": {"method": "r²SCAN", "program": "our DFT code", "energy_above_hull_meV_per_atom": 8, "magnetic_order": "none"}, "notes_on_the_results": {"notes": ["The remaining notes are on the crystal's structure and ground state.", "Learned potentials relaxed some other structures of this formula and put them higher, and DFT didn't calculate them, so one may still be lower."]}, "run_times": {"this_property": ["Our DFT code, r²SCAN single point with Bader charges (40 atoms, 75 k-points): 20 s on 16 vCPUs (AMD EPYC)."]}}